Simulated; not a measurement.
{"material": "amorphous SiO₂/largely crystalline HfO₂ with an oxide layer of Ge, at 3.6×10¹⁴ cations/cm²", "family": "thinner and thicker dipole layers between amorphous silica and largely crystalline hafnia", "design": {"dopant": "Ge", "codopant": null, "share": 50, "cations": 4}, "added_cations_1e14_per_cm2": {"Ge": 3.63}, "method": "Learned potentials made this structure. NEP89 quenched the two films, and PET-MAD relaxed them, and then, with every mass set to 25 u, melted the middle of the stack at 5000 K, held it at 3200 K for 4.5 ps, cooled it to 1400 K in 9 ps and then to 100 K, and relaxed it. r²SCAN at 500 eV (PAW, Γ point, dipole correction) then relaxed it for up to 12 steps, towards 0.12 eV/Å. Atoms tagged 0 stayed where the potentials put them, and those tagged 2 moved as one body. The undoped stacks' and crystalline oxides' values were calculated beforehand in the DFT code, with the same PAW files. A threshold shift is the vacuum step of a blank, which is the same stack with a layer of HfO₂, less this stack's. The blank's layer has as many cations as this one. What HSE06 adds to the blank is taken from a blank with eight. No cell was tested for whether bonds still join the silica to the hafnia.", "check_against_measurements": "At this dose the method failed its check. With La, Al and Y, mean shifts from the blank were 0.165 V off, where predicting no shift gives 0.166, though the three came out in the measured order. From the stack with no layer, which wasn't the check's zero, they were 0.05 V off. The measured values were interpolated or scaled from other doses, and the other elements and quantities are unchecked at this one. No measured shift was compared for Ge.", "limits": "There is no silicon channel, gate metal or fixed charge, and the layer was put at the interface by hand. The potentials have no explicit long-range electrostatics. PET-MAD's energies favour large dipoles more than r²SCAN's do, so it probably exaggerates differences between layers. The slab's free faces can set its gap. The melt's height is fixed by an assumed volume for each oxide, which the added thickness mostly repeats.", "note": "This is one small glass. Its step scatters from glass to glass by 0.6 to 1.2 V, depending on the layer, so only the mean of many is a prediction. A state's shares are as the DFT code divides it among the atoms, and another division would give other shares.", "zero_of_the_shifts": "The blank only adds HfO₂ to HfO₂, which should shift nothing, yet its vacuum step lies 0.21 ± 0.05 V from that of the stack with no layer, for an unknown cause. So the zero of these shifts is unsure by about that much, and those from the blank were mostly more negative than the measured ones.", "threshold_shift_of_all_cells_V": {"mean": 0.013, "standard_error": 0.075, "cells": 125, "mean_from_the_stack_with_no_layer": 0.232}, "r2SCAN": {"vacuum_step_hafnia_less_silica_eV": -1.331, "slab_gap_eV": 4.472, "highest_filled_state_shares": {"O": 0.95, "Si": 0.0, "Hf": 0.04, "Ge": 0.0}, "lowest_empty_state_shares": {"O": 0.58, "Si": 0.02, "Hf": 0.24, "Ge": 0.16}, "threshold_shift_V": -0.24, "largest_force_left_eV_per_angstrom": 0.098, "dopants": {"Ge": {"effective_coordination_number": 4.12, "oxygen_bond_angstrom": 1.773, "share_of_its_oxygens_on_Si": 0.21, "share_of_its_oxygens_on_Hf": 0.71}}, "Si_O_Si_bridges": 45, "oxygens_on_one_Si": 6, "O_O_bonds": 0}, "structure_from_the_learned_potentials": {"cell_angstrom": [10.5, 10.5, 28.0], "elements": "O O O O O Si Si O O O O O O O Si O O Si O O O Si Si Si Si O O Si O O O Si O Si O O O O O O O Si O O O Si O Si O O Si Si O O Si O Si O O Si Si O O O Si O Si O O Si O Si Hf Hf Hf Hf Hf O O O O Hf O O Hf O Hf Hf Hf O O O O Hf O Hf O O O O O O O O O O O O O O O Hf Hf O Hf O Hf O O O Hf O Hf O O O O Hf O Hf O Hf Hf Hf O O O O O O O O O Hf O Ge O O O Ge Ge O Ge O O O", "tags": "111011110011111000011110100010110000011011011000010000010010110001100001212121212122212122111222111222212211211212212212111122111111212212212211111111111111", "positions_angstrom": [[3.957, 10.496, 11.865], [2.613, 8.523, 10.86], [2.234, 4.523, 10.074], [6.349, 4.383, 5.809], [7.055, 8.932, 9.386], [3.872, 8.837, 11.868], [1.905, 3.941, 11.562], [5.071, 7.922, 11.253], [3.03, 7.819, 6.162], [0.044, 4.913, 8.54], [10.317, 0.222, 10.105], [8.176, 4.028, 11.809], [8.336, 9.905, 11.6], [5.849, 5.307, 11.483], [1.657, 5.894, 13.843], [4.617, 9.996, 6.33], [5.6, 1.878, 5.816], [1.66, 4.864, 8.596], [2.139, 3.711, 7.564], [2.455, 5.029, 12.671], [7.575, 7.354, 11.427], [6.598, 3.864, 11.41], [2.494, 9.278, 9.407], [7.954, 4.515, 6.074], [6.144, 6.77, 10.899], [3.749, 8.804, 8.51], [10.024, 2.492, 7.495], [2.183, 3.877, 5.943], [5.932, 3.12, 12.698], [4.959, 3.397, 7.889], [0.356, 9.978, 12.616], [9.453, 3.14, 11.386], [3.728, 3.622, 5.513], [8.817, 10.15, 6.21], [9.662, 0.844, 5.478], [1.021, 2.878, 5.348], [1.15, 9.013, 8.508], [6.553, 3.108, 9.982], [6.273, 6.484, 9.307], [2.187, 6.271, 8.001], [0.293, 3.951, 11.719], [3.267, 1.191, 10.946], [5.723, 0.973, 8.288], [9.518, 8.327, 9.86], [2.512, 0.37, 9.763], [6.803, 7.678, 8.36], [1.872, 5.429, 5.534], [10.202, 9.527, 8.992], [5.679, 7.827, 7.192], [1.042, 7.307, 13.316], [5.149, 3.364, 6.261], [10.038, 2.383, 5.867], [9.385, 9.998, 7.711], [8.171, 4.303, 7.689], [5.798, 0.552, 6.706], [4.332, 2.111, 10.193], [9.48, 3.697, 8.437], [8.848, 3.365, 5.327], [9.497, 1.708, 12.125], [4.233, 8.568, 6.996], [8.114, 8.645, 10.618], [9.281, 2.936, 9.811], [7.244, 10.468, 6.326], [8.555, 5.945, 5.557], [9.135, 7.288, 6.276], [2.393, 2.364, 11.719], [5.417, 2.38, 9.06], [8.223, 7.359, 7.635], [0.26, 7.228, 6.454], [1.817, 6.752, 6.49], [8.934, 8.699, 5.475], [9.771, 0.191, 11.645], [0.706, 1.181, 22.236], [2.32, 9.783, 16.953], [3.3, 2.931, 21.152], [4.956, 8.289, 18.607], [8.549, 6.431, 21.128], [0.541, 2.915, 18.667], [2.184, 4.68, 20.856], [3.387, 2.743, 18.983], [7.429, 4.682, 20.844], [9.196, 4.741, 14.974], [4.671, 2.935, 22.625], [7.113, 9.925, 22.662], [5.965, 1.179, 22.248], [3.375, 9.812, 18.946], [3.301, 6.433, 21.149], [4.799, 1.05, 18.559], [8.547, 9.931, 21.127], [1.858, 2.928, 22.673], [4.302, 5.18, 17.148], [4.878, 5.265, 14.445], [3.518, 0.967, 16.937], [5.966, 4.681, 22.245], [9.915, 2.93, 22.603], [0.71, 4.678, 22.238], [7.493, 5.403, 14.069], [8.571, 2.876, 19.042], [7.422, 4.68, 17.664], [4.71, 1.187, 20.666], [4.711, 8.181, 20.665], [7.114, 6.431, 22.659], [1.856, 6.431, 22.665], [5.904, 2.672, 18.174], [7.43, 8.18, 20.841], [9.958, 1.184, 20.647], [3.891, 8.156, 16.679], [9.504, 3.646, 16.622], [9.958, 8.185, 20.648], [9.176, 6.424, 15.988], [5.594, 3.14, 15.546], [5.967, 8.178, 22.243], [5.72, 4.847, 18.644], [7.114, 2.932, 22.661], [0.71, 8.182, 22.236], [5.957, 9.97, 18.4], [3.299, 9.934, 21.148], [4.67, 9.934, 22.62], [8.426, 1.104, 17.069], [1.855, 9.931, 22.669], [9.76, 8.158, 18.427], [6.5, 7.804, 15.202], [2.098, 2.493, 17.541], [1.47, 9.427, 15.19], [9.916, 6.432, 22.603], [4.67, 6.432, 22.625], [9.014, 6.427, 19.026], [2.403, 6.461, 17.364], [0.971, 5.31, 17.801], [9.677, 4.568, 18.434], [8.499, 8.695, 17.04], [7.509, 2.772, 16.838], [8.547, 2.932, 21.128], [9.748, 1.247, 18.495], [2.182, 1.183, 20.853], [9.958, 4.679, 20.65], [7.907, 3.045, 14.808], [2.185, 8.184, 20.855], [4.708, 4.686, 20.665], [9.166, 9.922, 19.12], [9.914, 9.937, 22.602], [7.429, 1.18, 20.85], [2.632, 6.289, 15.159], [4.626, 7.308, 14.896], [3.41, 6.699, 19.025], [6.483, 3.973, 14.141], [6.138, 6.737, 18.72], [3.88, 8.338, 13.421], [0.99, 0.684, 17.5], [0.394, 8.827, 13.944], [8.234, 7.857, 15.561], [9.178, 8.64, 14.287], [4.164, 4.186, 15.679], [0.495, 4.9, 14.292], [2.627, 3.459, 15.848], [1.198, 8.146, 17.694]]}, "structure_after_r2SCAN": {"cell_angstrom": [10.5, 10.5, 28.0], "elements": "O O O O O Si Si O O O O O O O Si O O Si O O O Si Si Si Si O O Si O O O Si O Si O O O O O O O Si O O O Si O Si O O Si Si O O Si O Si O O Si Si O O O Si O Si O O Si O Si Hf Hf Hf Hf Hf O O O O Hf O O Hf O Hf Hf Hf O O O O Hf O Hf O O O O O O O O O O O O O O O Hf Hf O Hf O Hf O O O Hf O Hf O O O O Hf O Hf O Hf Hf Hf O O O O O O O O O Hf O Ge O O O Ge Ge O Ge O O O", "tags": "111011110011111000011110100010110000011011011000010000010010110001100001212121212122212122111222111222212211211212212212111122111111212212212211111111111111", "positions_angstrom": [[3.844, 10.451, 11.908], [2.559, 8.466, 10.831], [2.22, 4.515, 10.081], [6.349, 4.383, 5.809], [7.023, 8.95, 9.354], [3.749, 8.788, 11.91], [1.786, 3.884, 11.526], [5.028, 7.929, 11.366], [3.03, 7.819, 6.162], [0.044, 4.913, 8.54], [10.306, 0.203, 10.129], [8.047, 3.891, 11.931], [8.213, 9.952, 11.528], [5.804, 5.319, 11.491], [1.202, 5.689, 13.828], [4.617, 9.996, 6.33], [5.6, 1.878, 5.816], [1.66, 4.864, 8.596], [2.139, 3.711, 7.564], [2.182, 4.91, 12.741], [7.543, 7.365, 11.407], [6.472, 3.839, 11.452], [2.487, 9.255, 9.403], [7.954, 4.515, 6.074], [6.092, 6.789, 10.93], [3.749, 8.804, 8.51], [10.024, 2.492, 7.495], [2.183, 3.877, 5.943], [5.608, 3.076, 12.603], [4.959, 3.397, 7.889], [0.103, 9.819, 12.667], [9.334, 3.089, 11.367], [3.728, 3.622, 5.513], [8.817, 10.15, 6.21], [9.662, 0.844, 5.478], [1.021, 2.878, 5.348], [1.15, 9.013, 8.508], [6.48, 3.116, 10.007], [6.22, 6.524, 9.329], [2.187, 6.271, 8.001], [0.177, 3.92, 11.573], [3.216, 1.156, 10.953], [5.723, 0.973, 8.288], [9.486, 8.34, 9.861], [2.482, 0.339, 9.761], [6.803, 7.678, 8.36], [1.872, 5.429, 5.534], [10.202, 9.527, 8.992], [5.679, 7.827, 7.192], [0.63, 7.098, 13.251], [5.149, 3.364, 6.261], [10.038, 2.383, 5.867], [9.385, 9.998, 7.711], [8.171, 4.303, 7.689], [5.798, 0.552, 6.706], [4.282, 2.055, 10.178], [9.48, 3.697, 8.437], [8.848, 3.365, 5.327], [9.469, 1.675, 12.127], [4.233, 8.568, 6.996], [8.065, 8.656, 10.589], [9.136, 2.94, 9.788], [7.244, 10.468, 6.326], [8.555, 5.945, 5.557], [9.135, 7.288, 6.276], [2.31, 2.326, 11.692], [5.381, 2.368, 9.067], [8.223, 7.359, 7.635], [0.26, 7.228, 6.454], [1.817, 6.752, 6.49], [8.934, 8.699, 5.475], [9.679, 0.154, 11.64], [0.037, 0.9, 22.253], [1.72, 9.518, 17.005], [2.631, 2.65, 21.168], [4.331, 8.006, 18.647], [7.88, 6.15, 21.145], [-0.085, 2.632, 18.674], [1.515, 4.398, 20.873], [2.737, 2.46, 19.001], [6.76, 4.401, 20.861], [8.705, 4.472, 14.918], [4.002, 2.654, 22.642], [6.444, 9.644, 22.678], [5.296, 0.898, 22.265], [2.74, 9.545, 18.978], [2.632, 6.152, 21.166], [4.171, 0.784, 18.58], [7.878, 9.65, 21.144], [1.189, 2.647, 22.69], [3.723, 4.919, 17.179], [4.388, 5.07, 14.503], [2.904, 0.706, 16.962], [5.297, 4.4, 22.262], [9.246, 2.649, 22.62], [0.041, 4.397, 22.255], [7.004, 5.206, 14.1], [7.943, 2.604, 19.039], [6.795, 4.424, 17.674], [4.042, 0.906, 20.683], [4.042, 7.9, 20.682], [6.445, 6.15, 22.676], [1.187, 6.15, 22.682], [5.283, 2.388, 18.156], [6.761, 7.899, 20.858], [9.289, 0.903, 20.664], [3.339, 7.909, 16.717], [8.915, 3.432, 16.613], [9.289, 7.904, 20.665], [8.694, 6.16, 15.936], [5.003, 2.896, 15.496], [5.298, 7.897, 22.26], [5.118, 4.566, 18.68], [6.445, 2.651, 22.678], [0.041, 7.901, 22.253], [5.313, 9.694, 18.422], [2.63, 9.653, 21.165], [4.001, 9.653, 22.637], [7.844, 0.862, 17.043], [1.186, 9.65, 22.686], [9.151, 7.889, 18.436], [6.018, 7.561, 15.182], [1.473, 2.229, 17.541], [0.97, 9.132, 15.219], [9.248, 6.151, 22.62], [4.001, 6.151, 22.642], [8.398, 6.162, 19.029], [1.791, 6.197, 17.364], [0.377, 5.034, 17.821], [9.071, 4.303, 18.442], [8.023, 8.454, 16.955], [6.919, 2.527, 16.829], [7.878, 2.651, 21.145], [9.122, 0.954, 18.506], [1.513, 0.902, 20.87], [9.289, 4.398, 20.667], [7.337, 2.825, 14.81], [1.516, 7.904, 20.872], [4.039, 4.404, 20.682], [8.498, 9.635, 19.128], [9.245, 9.656, 22.619], [6.76, 0.899, 20.867], [2.119, 6.08, 15.176], [4.134, 7.129, 14.93], [2.761, 6.42, 19.04], [5.943, 3.81, 14.167], [5.508, 6.455, 18.807], [3.549, 8.224, 13.429], [0.368, 0.408, 17.515], [-0.043, 8.586, 13.911], [7.772, 7.597, 15.483], [8.734, 8.378, 14.209], [3.602, 3.965, 15.69], [0.016, 4.687, 14.208], [2.062, 3.235, 15.87], [0.594, 7.875, 17.724]]}, "run_times": ["melt and quench of 2 cells with the learned potential PET-MAD, 64 runs (156 atoms): 2,518 to 5,607 s each on 4 vCPUs (AMD EPYC, Intel Xeon).", "r²SCAN relaxation, 128 runs (156 atoms): 89 to 1,239 s each on 16 vCPUs (AMD EPYC, Intel Xeon).", "HSE06 single point, 3 runs (156 atoms): 444 to 1,556 s each on 16 vCPUs (AMD EPYC, Intel Xeon)."]}